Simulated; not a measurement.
{"formula": "W2Cr3Mn", "space_group": "R-3m", "property": "magnetocrystalline anisotropy and orbital moments", "method": {"name": "r²SCAN with spin–orbit coupling, in the projected form, by second variation, summed by tetrahedra", "program": "dft", "known_error": "On 20 ferromagnetic metals in our tests, given their measured structures and orders, it had the measured easy direction for 16 and the anisotropy constant within a factor of two for 10, but another order can reverse its sign. r²SCAN has no unique form for spins that can tilt. On 60 random magnets with small cells, in the DFT code but with smearing, older PAW data and coarser k-meshes, the spin–orbit part in its multicollinear form, which we trust less, differed from the projected form's by a median of 21%, and had the other sign for 6. In the projected form, second variation came within 10% of self-consistent runs for 56 of the 58 of those that had both."}, "notes": ["With so heavy an element, second variation can be a third off a self-consistent result.", "The anisotropy is for 0 K, and includes the dipolar energy. We haven't tested the orbital moments against measurements.", "The remaining notes are on the crystal's structure and ground state.", "r²SCAN puts the magnetic metals Cr, Fe and Co too low in energy beside many of their compounds, so one that has been made can seem unstable, most of all where that element is among its competing phases.", "A non-collinear magnetic order, of which none was calculated, may be lower.", "r²SCAN can give a metal moments that are too large, or that the real one lacks, and can choose the wrong order."], "caution": "The crystal's structure or ground state is in some doubt; see the notes after the results.", "values": {"anisotropy_constant_MJ_per_m3": 4.44, "anisotropy_energy_meV_per_magnetic_atom": 2.2, "easy_axis": "a", "hard_axis": "[−0.06 −0.13 1]", "direction_is_clear_of_the_k_point_error": true, "orbital_moments_μB": {"spins along a": {"W": -0.016, "Cr": -0.006, "Mn": 0.038}, "spins along [0.50 1 0.01]": {"W": -0.002, "Cr": -0.009, "Mn": 0.031}}}, "structure": {"cell": {"a": 4.707, "c": 12.168}, "sites": [["W", "6c", 0, 0, 0.3781], ["Cr", "9d", 0.5, 0, 0.5], ["Mn", "3a", 0, 0, 0]], "relaxed_in": "r²SCAN", "starting_structure": "a calculated one from the Alexandria database"}, "ground_state": {"method": "r²SCAN", "program": "dft", "energy_above_hull_meV_per_atom": 234, "magnetic_order": "antiferromagnetic", "kind_of_order_is_decided_in_this_method": false}, "notes_on_the_results": {"notes": ["In the calculated order, spins are opposed in 2/3 of the Mn–Mn pairs at 4.71 Å and in 2/3 at 4.88 Å. The real crystal's pattern can be another.", "Spin–orbit coupling is added to the collinear state by second variation. In r²SCAN the spin moments within atomic spheres are W ±0.03; Cr ±0.26 and 0.00; Mn ±2.54 μB.", "The easiest direction is a. Spins along [0.50 1 0.01] cost 2.16 meV per magnetic atom more, and along [−0.06 −0.13 1], the hardest, 3.79. The barrier between the first two is K = 4.44 MJ/m³, to within about 0.19 from the k-points and how they are summed. The order has less symmetry than the crystal, and this is for the domain whose spins are reversed by the shortest step along [110] and kept by that along a.", "In meV per magnetic atom, the energy along [0.50 1 0.01] less that along a is made of +2.05 from spin–orbit coupling in second variation with smearing, +0.10 from removing the smearing and +0.01 from the dipolar fields between the atoms (without a sample's shape). Half the change in each element's spin–orbit energy is W +1.57, Cr +0.08, Mn +0.10. That splits what two elements cause together equally between them, and would add up to the first part if second order were exact.", "Orbital moments are means over a site's atoms, projected on orthogonalised (Löwdin) atomic orbitals, in second variation, and positive where parallel to the atom's spin.", "The dipolar part is summed over the spin density of the run without spin–orbit coupling. It leaves out each atom's field on itself, taking an atom to be all the points that lie nearest to it.", "In its projected form, r²SCAN sees the spin density only along the direction that is being tested, so a tilt of the spins away from that direction has no exchange field.", "The finest k-mesh has 2,048 points. The directions' energies are summed on it by tetrahedra, which have no smearing but converge more slowly with the k-mesh. The density, the spin and orbital moments and the elements' shares have a Gaussian smearing of 0.1 eV. The PAW data and the cutoff, of 528 eV, are the defaults of the DFT code.", "The remaining notes are on the crystal's structure and ground state.", "The magnetic order is undecided, since the lowest states are too close to rank with confidence.", "In its magnetic order, a distortion strains the crystal by up to 0.4%, which is averaged out in the structure that is given."]}, "run_times": {"this_property": ["r²SCAN single point (12 atoms, 256 k-points, spin-polarised): 62 s on 8 vCPUs (Intel Xeon).", "NumPy and SciPy, dipolar sum over the spin density: 7 s on 8 vCPUs (Intel Xeon).", "r²SCAN single point with force-theorem magnetic anisotropy, continued from the converged state (12 atoms, 256 k-points, 2,048-point k-mesh for the non-self-consistent bands, spin-polarised): 11 min on 8 vCPUs (Intel Xeon).", "Together these used 1.7 vCPU-hours."]}}